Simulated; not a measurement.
{"formula": "Ca2MnTiO6", "space_group": "P2_1/c", "property": "band gap", "method": {"name": "HSE06, without phonons or spin–orbit coupling", "program": "dft", "known_error": "In our tests on 44 magnetic insulators of 3d metals, HSE06 missed the measured gap, mostly an edge of absorption, by 0.7 eV on average, and was usually too wide."}, "notes": ["Excitations within a partly filled d shell can absorb light far below this gap.", "The remaining notes are on the crystal's structure and ground state.", "r²SCAN+U can choose the wrong magnetic order, or give one to a crystal that really has none."], "caution": "The crystal's structure or ground state is in some doubt; see the notes after the results.", "values": {"band_gap_eV": 3.15, "gap_type": "direct", "valence_top_at": "Γ", "conduction_bottom_at": "Γ", "least_direct_gap_eV": 3.15, "sizes_of_the_largest_moments_within_atomic_spheres_μB": {"Mn": 2.58}}, "structure": {"cell": {"a": 5.31, "b": 5.363, "c": 9.209, "beta": 125.12}, "sites": [["Ca", "4e", 0.2421, 0.0378, 0.7495], ["Mn", "2a", 0, 0, 0], ["Ti", "2d", 0.5, 0, 0.5], ["O", "4e", 0.1715, 0.2159, 0.4635], ["O", "4e", 0.2472, 0.7094, 0.4631], ["O", "4e", 0.3167, 0.0146, 0.2464]], "relaxed_in": "r²SCAN+U (U = 1.7 eV on Mn and 1.4 eV on Ti)", "starting_structure": "a calculated one from the Materials Project"}, "ground_state": {"method": "r²SCAN+U", "program": "dft", "energy_above_hull_meV_per_atom": 0, "band_gap_eV": 2.12, "magnetic_order": "antiferromagnetic"}, "notes_on_the_results": {"notes": ["The remaining notes are on the crystal's structure and ground state.", "In rougher runs, whose k-points may differ, another magnetic order has nearly the lowest one's energy, and a gap in r²SCAN+U that is about 0.4 eV wider."]}, "run_times": {"this_property": ["HSE06 single point with band energies (20 atoms, 36 k-points, bands at 7 k-points, spin-polarised): 71 s on 16 vCPUs (AMD EPYC)."]}}